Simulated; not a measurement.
{"formula": "Rb4NaMg3F12", "space_group": "Im-3m", "property": "relaxed structure and formation energy", "method": {"name": "r²SCAN", "program": "dft", "known_error": "On oxides and halides in our tests, it missed measured formation enthalpies by 0.07 eV per atom and volumes by 1% on average. Its competing phases and elements may have used any of our builds. Put on one zero, their energies agreed within 0.13 meV per atom in nine of ten, but about one magnetic run in fifty ended in another state."}, "notes": ["A learned potential took the relaxation's first steps, and DFT finished it. No distortion of lower symmetry was looked for, except any that an order of spins or orbitals brings, so the crystal may be unstable against one.", "The hull is built from a list of measured and predicted phases of these elements, in the same method. Most of those were relaxed by a learned potential and then loosely by DFT, which in a few left the potential's cell as it was.", "The states at the Fermi level are averaged over about 0.1 eV.", "A label such as F1 counts that element's sites, in the structure's order.", "The formation energy is relative to bcc Rb, bcc Na, hcp Mg and F₂ molecules.", "Our list of phases has no other structure of this formula, so none was compared.", "Without a U, r²SCAN can turn an insulating oxide or halide with moments into a metal.", "r²SCAN can give a metal moments that are too large, or that the real one lacks, and can choose the wrong order."], "caution": "Some of these results are doubtful; see the notes after them.", "values": {"formation_energy_eV_per_atom": -3.232, "energy_above_hull_meV_per_atom": 25, "cohesive_energy_eV_per_atom": 4.22, "band_gap_eV": 0.0, "states_at_fermi_level_per_eV_per_atom": 0.66, "unenhanced_sommerfeld_coefficient_mJ_per_K2_per_mol_of_atoms": 1.55, "density_g_per_cm3": 3.88, "volume_Å3_per_atom": 14.23, "magnetic_order": "ferromagnetic", "kind_of_order_is_decided_in_this_method": false, "net_moment_μB_per_formula_unit": 1.0, "dimensions_of_bonding": 3, "is_polar": false, "nearest_neighbours_Å": {"Mg–F": 1.92, "Na–F": 2.23, "Rb–F": 2.93}, "neighbours": {"Rb": "12 F at 2.93 Å [RbF₁₂ cuboctahedron]", "Na": "6 F at 2.23 Å [NaF₆ octahedron]", "Mg": "6 F (2 at 1.92 and 4 at 2.07 Å) [MgF₆ octahedron]", "F1": "2 Mg at 2.07 Å (180° apart) and 4 Rb at 2.93 Å", "F2": "1 Mg at 1.92 Å, 1 Na at 2.23 Å and 4 Rb at 2.93 Å"}, "shortest_distances_of_other_pairs_Å": {"Rb–Na": 3.59, "Rb–Mg": 3.59}, "lowest_mixture_of_other_formulas": [{"formula": "RbMgF3", "space_group": "Pm-3m", "share_of_atoms": 0.75, "formation_energy_eV_per_atom": -3.541, "structure_is_from": "the Materials Project"}, {"formula": "RbF2", "space_group": "I4/mmm", "share_of_atoms": 0.15, "formation_energy_eV_per_atom": -2.038, "structure_is_from": "Alexandria"}, {"formula": "NaF", "space_group": "Fm-3m", "share_of_atoms": 0.1, "formation_energy_eV_per_atom": -2.951, "structure_is_from": "the Materials Project"}], "energy_above_that_mixture_meV_per_atom": 25}, "structure": {"cell": {"a": 8.288}, "sites": [["Rb", "8c", 0.25, 0.25, 0.25], ["Na", "2a", 0, 0, 0], ["Mg", "6b", 0, 0.5, 0.5], ["F", "12d", 0.25, 0, 0.5], ["F", "12e", 0.2686, 0, 0]], "relaxed_in": "r²SCAN", "before_relaxation": {"source": "a calculated one from the Alexandria database", "space_group": "Im-3m", "cell": {"a": 8.444}, "sites": [["Rb", "8c", 0.25, 0.25, 0.25], ["Na", "2a", 0, 0, 0], ["Mg", "6b", 0, 0.5, 0.5], ["F", "12d", 0.25, 0, 0.5], ["F", "12e", 0.2699, 0, 0]]}}, "notes_on_the_results": {"notes": ["Through its 6 F, Na shares corners with 6 Mg. Through its 6 F, Mg shares corners with 2 Na and 4 Mg (Mg–F–Mg 180°). That count leaves out Rb.", "The relaxed crystal is itself among the listed phases, one from Alexandria.", "The magnetic order is undecided, since the lowest states are too close to rank with confidence.", "Its Fermi level lies less than 0.1 eV below a gap of about 8.2 eV, with 1 hole between them for every 20 atoms. A functional without exact exchange, or a high symmetry, can spread out a carrier that the real crystal traps."]}, "run_times": {"relaxation_and_ground_state": ["The learned potential PET-MAD, first guess at the structure, which DFT may not use (20 atoms): 15 s on 4 vCPUs (AMD EPYC).", "r²SCAN single point, 9 runs (20 atoms): from 12 s (5×5×5 k-mesh, light settings) to 39 s (5×5×5 k-mesh, spin-polarised, light settings) on 4 vCPUs (Intel Xeon), summing to 3.3 min.", "r²SCAN single point, 3 runs (spin-polarised): from 12 s (40 atoms, 54 k-points, light settings) to 62 s (20 atoms, 5×5×5 k-mesh, light settings) on 16 vCPUs (Intel Xeon), summing to 89 s.", "r²SCAN relaxation (20 atoms, 6×6×6 k-mesh, spin-polarised, 4 steps): 12 s on 16 vCPUs (Intel Xeon).", "r²SCAN single point with band energies, 2 runs (20 atoms, 7×7×7 k-mesh, spin-polarised): 13 s (bands at 11 k-points) and 20 s (bands at 47 k-points) on 16 vCPUs (Intel Xeon).", "Together these used 50 vCPU-minutes."]}}